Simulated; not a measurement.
{"formula": "CdS", "space_group": "P6_3mc", "property": "band gap under pressure", "method": {"name": "r²SCAN+rVV10, from cells of slightly less and more volume with the shape and atoms relaxed, at 0 K", "program": "dft", "known_error": "In our tests of r²SCAN on nine mostly stiff crystals without moments, the gap's dE/d ln V was on average 1.0 eV from the measured one and its dE/dP 7 meV per GPa, though a soft crystal's error per GPa can be many times that."}, "notes": ["The remaining notes are on the crystal's structure and ground state.", "The gap in r²SCAN+rVV10 is typically 20 to 30% too narrow, by our tests."], "values": {"gap_slope_with_pressure_meV_per_GPa": 38.0, "gap_slope_with_log_volume_eV": -2.39, "least_direct_gap_slope_with_log_volume_eV": -2.39, "hydrostatic_bulk_modulus_GPa": 63.0}, "measured": ["The measured bulk modulus is 62 GPa (quoted by Tan et al., Acta Physica Polonica A, 2011).", "Crystals usually soften as they warm, so a modulus that is measured at room temperature tends to lie below the true one at 0 K.", "Measured: bulk modulus 64.3 GPa.", "Measured: bulk modulus 62 GPa.", "Measured: pressure slope of the gap 45 meV/GPa.", "Measured: pressure slope of the gap 45 meV/GPa (wurtzite, direct gap).", "Measured: pressure slope of the gap 45 meV/GPa (direct)."], "structure": {"cell": {"a": 4.146, "c": 6.731}, "sites": [["Cd", "2b", "1/3", "2/3", 0], ["S", "2b", "1/3", "2/3", 0.3773]], "relaxed_in": "r²SCAN+rVV10", "starting_structure": "a measured one from the Crystallography Open Database"}, "ground_state": {"method": "r²SCAN+rVV10", "program": "dft", "energy_above_hull_meV_per_atom": 0, "band_gap_eV": 1.61, "magnetic_order": "none"}, "notes_on_the_results": {"notes": ["With 2% less and more volume (steps of 0.02 in ln V), and the shape and atoms relaxed, the pressure changes by +1.32 and −1.20 GPa, which is a bulk modulus of 63.0 GPa. Each 1% of volume changes a by 0.34% and c by 0.33%.", "The r²SCAN+rVV10 gap changes by +48 meV when squeezed and by −48 meV when stretched, so dE/d ln V is −2.39 eV and dE/dP is 38.0 meV per GPa.", "The gap stays direct, so the least direct gap has nearly the same slope."]}, "run_times": {"this_property": ["r²SCAN+rVV10 relaxation in a fixed cell, 5 runs (4 atoms, 486 k-points): from 14 s (1 step) to 42 s (3 steps) on 4 vCPUs, summing to 2.0 min.", "r²SCAN+rVV10 single point with band energies, 3 runs (4 atoms, 144 k-points, bands at 48 k-points): 10 to 11 s each on 4 vCPUs (AMD EPYC), summing to 32 s.", "Together these used 10 vCPU-minutes."]}}